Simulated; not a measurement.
{"formula": "SrCaHf2O6", "space_group": "Pmc2_1", "property": "electric field gradients and quadrupole couplings", "method": {"name": "r²SCAN", "program": "dft", "known_error": "In our tests on 74 crystals, 83 quadrupole couplings of various elements lay typically 10% from the measured ones, and within 25% four times in five, though small ones can be far off."}, "notes": ["The gradients are for atoms at rest. Vzz is the tensor's principal value of largest size. A coupling is the size of eQVzz/h, for the isotope's tabulated quadrupole moment Q (Stone, IAEA, INDC(NDS)-0833, 2021). A site's number counts its element's sites in the structure's order.", "Spin–orbit coupling is left out, which can move the gradients at and beside Hf. In our tests it moved some heavy elements' by next to nothing, and Bi's in Bi₂Se₃ by over half.", "The remaining notes are on the crystal's structure and ground state.", "The gap in r²SCAN is typically 20 to 30% too narrow, by our tests."], "caution": "Some of these results are doubtful; see the notes after them.", "structure": {"cell": {"a": 8.074, "b": 5.661, "c": 5.77}, "sites": [["Sr", "2a", 0, 0.2396, 0], ["Ca", "2b", 0.5, 0.2573, 0.0815], ["Hf", "4c", 0.2549, 0.2489, 0.5367], ["O", "2a", 0, 0.3242, 0.5529], ["O", "2b", 0.5, 0.1512, 0.4994], ["O", "4c", 0.2118, 0.0429, 0.244], ["O", "4c", 0.3031, 0.4548, 0.8301]], "relaxed_in": "r²SCAN", "starting_structure": "a calculated one from the Alexandria database"}, "values": {"sites": {"Sr": {"Vzz_1e21_V_per_m2": -4.92, "asymmetry": 0.52, "isotope": "87Sr", "quadrupole_coupling_size_MHz": 36.3, "highest_NQR_line_MHz": 5.91}, "Ca": {"Vzz_1e21_V_per_m2": -2.24, "asymmetry": 0.09, "isotope": "43Ca", "quadrupole_coupling_size_MHz": 2.21, "highest_NQR_line_MHz": 0.474}, "Hf": {"Vzz_1e21_V_per_m2": 3.67, "asymmetry": 0.48, "isotope": "177Hf", "quadrupole_coupling_size_MHz": 299, "highest_NQR_line_MHz": 62.6}, "O1": {"Vzz_1e21_V_per_m2": -0.62, "asymmetry": 0.12, "Vzz_axis": "along b", "isotope": "17O", "quadrupole_coupling_size_MHz": 0.384, "highest_NQR_line_MHz": 0.115}, "O2": {"Vzz_1e21_V_per_m2": 0.6, "asymmetry": 0.67, "Vzz_axis": "at 86° to its shortest bond (to Hf)", "isotope": "17O", "quadrupole_coupling_size_MHz": 0.372, "highest_NQR_line_MHz": 0.104}, "O3": {"Vzz_1e21_V_per_m2": -1.36, "asymmetry": 0.94, "Vzz_axis": "at 78° to its shortest bond (to Hf)", "isotope": "17O", "quadrupole_coupling_size_MHz": 0.839, "highest_NQR_line_MHz": 0.224}, "O4": {"Vzz_1e21_V_per_m2": 0.77, "asymmetry": 0.11, "Vzz_axis": "at 87° to its shortest bond (to Hf)", "isotope": "17O", "quadrupole_coupling_size_MHz": 0.474, "highest_NQR_line_MHz": 0.142}}}, "ground_state": {"method": "r²SCAN", "program": "dft", "energy_above_hull_meV_per_atom": 10, "magnetic_order": "none"}, "notes_on_the_results": {"notes": ["By Löwdin's projections, O1's p orbital along the axis of Vzz holds 1.68 electrons, and the two across it 1.67 each on average; O3's p orbital along the axis of Vzz holds 1.69 electrons, and the two across it 1.66 each on average; O4's p orbital along the axis of Vzz holds 1.68 electrons, and the two across it 1.68 each on average. These counts move charge from anions to cations, so they compare only between sites with like neighbours, and to about 0.03 electron. In our tests an imbalance of under 0.2 electron followed the gradient poorly.", "Where the asymmetry is near 1, Vzz's sign and axis say little."]}, "run_times": {"this_property": ["r²SCAN single point with electric field gradients (20 atoms, 150 k-points): 45 s on 4 vCPUs (AMD EPYC).", "r²SCAN single point (20 atoms, 150 k-points): 64 s on 4 vCPUs (AMD EPYC).", "Together these used 7.3 vCPU-minutes."]}}